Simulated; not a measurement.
{"formula": "GeB2O5", "space_group": "P1", "property": "orbital make-up of the electronic states", "method": {"name": "r²SCAN+rVV10, with Löwdin's projections of the states", "program": "our DFT code", "known_error": "In our tests on 61 crystals, our DFT code and VASP agreed within 0.05 eV on a centre and 1 point on a share nine times in ten, but another choice of orbitals often changes a share by 10 to 60% of itself, and typically moves a centre by 0.1 eV, or by 0.3 for an early metal's d and 0.7 for a metal's p."}, "notes": ["Our DFT code projects the states on free atoms' orbitals, made orthogonal by Löwdin's method, and our own script averages over energy, so counts and shares are approximate.", "A shell's centre is the mean energy of the middle 80% of its filled states, over all its element's atoms, and its marks are the means around their 10% and 90% points. Its count includes its share of the bonds, so a formally empty shell has one too.", "What a shell has below the lowest energy that is counted, as in the 2s bands of N, O and F, is left out, so its count can be short.", "Energies are from the valence-band top, and states are counted down to −12 eV, or −17 for Ge 4s. A shell may have gaps between its marks, so its centre is a mean and needn't be a level. Weight in a distant band can pull a mark far out, and the centre too.", "The shares of the highest filled and the lowest empty state are means over any states that are degenerate with them. Those within 0.3 eV can differ, since a flatter band nearby can outweigh that state.", "The remaining notes are on the crystal's structure and ground state.", "The gap in r²SCAN+rVV10 is typically 20 to 30% too narrow, by our tests."], "caution": "Some of these results are doubtful; see the notes after them.", "values": {"filled_shells": {"Ge 4s": {"electrons_per_atom": 0.6, "centre_eV": -7.69, "lower_mark_eV": -8.5, "upper_mark_eV": -4.3}, "Ge 4p": {"electrons_per_atom": 1.0, "centre_eV": -4.36, "lower_mark_eV": -6.2, "upper_mark_eV": -1.5}, "B 2p": {"electrons_per_atom": 1.0, "centre_eV": -4.3, "lower_mark_eV": -7.0, "upper_mark_eV": -2.0}, "O 2p": {"electrons_per_atom": 4.9, "centre_eV": -2.49, "lower_mark_eV": -6.6, "upper_mark_eV": -0.3}}, "shares_within_0.3_eV_of_the_valence_band_top_percent": {"O 2p": 96, "B 2p": 1, "Ge 4p": 1, "the rest": 3}, "shares_within_0.3_eV_of_the_conduction_band_bottom_percent": {"Ge 4s": 38, "O 2p": 14, "B 2p": 4, "Ge 4p": 2, "the rest": 43}, "shares_of_the_highest_filled_state_percent": {"O 2p": 95, "B 2p": 1, "the rest": 4}, "shares_of_the_lowest_empty_state_percent": {"Ge 4s": 38, "O 2p": 13, "B 2p": 2, "the rest": 47}}, "structure": {"cell": {"a": 4.942, "b": 5.247, "c": 4.454, "alpha": 87.16, "beta": 71.11, "gamma": 67.9}, "sites": [["Ge", "1a", 0, 0, 0], ["B", "1a", 0.6143, 0.8523, 0.811], ["B", "1a", 0.9038, 0.5314, 0.1252], ["O", "1a", 0.3656, 0.9027, 0.7079], ["O", "1a", 0.7433, 0.5968, 0.913], ["O", "1a", 0.7078, 0.063, 0.834], ["O", "1a", 0.9724, 0.2734, 0.2312], ["O", "1a", 0.9944, 0.717, 0.233]], "relaxed_in": "r²SCAN+rVV10", "starting_structure": "a calculated one from the Alexandria database"}, "ground_state": {"method": "r²SCAN+rVV10", "program": "our DFT code", "energy_above_hull_meV_per_atom": 125, "magnetic_order": "none"}, "notes_on_the_results": {"notes": ["The rest of the states lies in shells that aren't named, such as most elements' outer s, or in no orbital, as between the atoms. At the conduction-band bottom it is so large that the named shells are a poor description.", "The remaining notes are on the crystal's structure and ground state.", "The crystal's relaxation moved far from the starting structure."]}, "run_times": {"this_property": ["Our DFT code, r²SCAN+rVV10 single point with density of states (8 atoms, 180 k-points, 2,028-point k-mesh for the density of states): 36 s on 16 vCPUs (AMD EPYC)."]}}